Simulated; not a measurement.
{"what": "The passage of one Ar atom from the gas through monolayer 1H-MoS₂ with two S vacancies, one in each face and as close as they can be.", "series": ["Gases through monolayer 1H-MoS₂ with two S vacancies, one in each face and as close as they can be (the gas changes)", "Ar through openings in monolayer 1H-MoS₂ (the opening changes)", "Ar through sheets with two chalcogen vacancies, one in each face and as close as they can be (the sheet changes)"], "method": "Plane-wave PAW DFT in VASP 6.6.1, with Gaussian smearing of 0.01 eV, and a correction of the energy for the cell's dipole. Structures, and every value that names no other method, are from r²SCAN+rVV10 on Γ alone, at its own lattice constant. Structures, paths and vibrations are on quicker settings (450 eV, coarser grids and softer datasets), and the values under energies are single points at 500 eV. At each minimum and top the next lower total moment was tried too. So was the next higher, if the free guest and the empty sheet have that much, if moments were opposed, or if the gap for turning a spin was under 1.2 eV. Where a low-lying state had two or more unpaired electrons on separate atoms, one start with those opposed was tried as well. The values of HSE06+D3(BJ), rev-vdW-DF2, RPBE+D3(0) are single points at those structures, from r²SCAN+rVV10's lowest spin state and any of another total within 0.4 eV, and not their own minima or saddles. D3 is added by the library dftd3, with no three-body term. Each value under energies includes the change that r²SCAN+rVV10 gave on a shifted 2×2 k-mesh. The periodic cell is neutral, with one guest, and the sheet free-standing, with no substrate or field. Spin is collinear, with no spin–orbit coupling. Energies are static, with no zero-point or thermal terms, except where they say so.", "search": "The learned potential PET-MAD-S 1.6 proposed the structures. It relaxed the gas from 36 random places and turns within the sheet, each at a fixed height and within 2.0 Å of the defect's middle, and from ten above it. From 6 of the lowest of those in which the gas and the sheet stayed whole, it pulled the gas out to both sides, which gave 6 whole ways through. r²SCAN+rVV10 followed the lowest from end to end, by our own optimiser: each image was relaxed across the path, with a spring to its proposed place, and the saddles of any highest humps were then converged with no spring. A saddle's order was tested only in the gas's own vibrations. Minima were relaxed in r²SCAN+rVV10 with every atom free and the cell fixed. No way was tried on which the gas comes out in pieces or changes atoms with the sheet, and reactions weren't searched for, so a lower route or minimum may exist.", "lab_check": "This kind missed four of its five marks against measurements, in r²SCAN+rVV10, one of them only for want of two rates. The barriers out of bilayer silica's cage for Ar, Kr and Xe are 1% under, 11% over and 22% over those that we infer from release temperatures on Ru (Zhong et al., Adv. Funct. Mater. 29, 1806583), so their rise from Ar to Xe is 57% too steep. Ten wells on graphene are 19% deeper in all than values scaled from graphite's, and neon's twice as deep. Three wells' heights are within 4%. Of twelve measured limits on rates through perfect sheets, ten are met, and for two we have no rate. We found no measured barrier for a known vacancy, boundary or hole, so those are unchecked.", "known_errors": "The search can miss a lower path or minimum. Eight random cases were searched again, harder and from another seed: seven gave the same within 2 meV, and one a top 16% higher. In cells 1.8 times as large, three cases on graphene and h-BN had tops and wells within 7%. The other functionals are at the main one's lattice constant, so part of their spread is strain. In graphene and h-BN, RPBE gains about 0.8 eV for each Å by which the sheet's bonds lengthen in all, which can be most of a low barrier, and rev-vdW-DF2 a third of that. On the chalcogenides that turns the relaxations' noise into up to 0.01 eV, or all of helium's well. ", "definitions": "Energies count from the free, relaxed gas and the empty sheet, unless they say otherwise. The path runs from above the sheet to below it. A height is that of the gas's centre of mass over the sheet's middle plane, as that lies about the opening. A well is a minimum in which the gas is whole, and none of its atoms lies within 1.2 times their covalent radii's sum of one of the sheet's. A minimum that fails that test counts as bonded, but for a noble gas's. The energy that is simply called the well's is that of the lowest before the path's first hump, or where the faces are alike, of any deeper one after its last, whose mirror image would come first. One within the opening is any between the first and last humps, and can lie outside the sheet. The contacts are the shortest, and the tightest for the atoms' covalent radii, and needn't be whole shells. An element's widening is the mean move, away from the gas and within the sheet's plane, of its atom that is nearest to the gas and any up to 0.3 Å further.", "empty_sheet": {"cell": "Mo27S52", "lattice_constant_A": 3.176, "faces_are_alike": true, "widest_straight_channel_radius_to_the_nuclei_A": 1.73, "cell_moment_muB": 0, "gap_between_the_cells_levels_at_Γ_eV": {"r²SCAN+rVV10": 1.19, "HSE06+D3(BJ)": 1.69}, "about": "It was relaxed from the lowest form that an earlier search, in our DFT code, had found from starts near the plain cut. One whose atoms have hopped to other sites could be lower.", "largest_move_as_the_opening_relaxed_A": 0.19}, "free_gas": {"moment_muB": 0}, "energies": {"top_over_the_free_gas_eV": {"r²SCAN+rVV10": 6.24, "HSE06+D3(BJ)": 5.49, "rev-vdW-DF2": 6.16, "RPBE+D3(0)": 6.77}, "well_over_the_free_gas_eV": {"r²SCAN+rVV10": -0.149, "HSE06+D3(BJ)": -0.189, "rev-vdW-DF2": -0.132, "RPBE+D3(0)": -0.134}, "top_over_the_well_eV": {"r²SCAN+rVV10": 6.39, "HSE06+D3(BJ)": 5.68, "rev-vdW-DF2": 6.29, "RPBE+D3(0)": 6.91}}, "agreement": {"top_over_the_free_gas": "The 4 functionals span 1.28 eV (21% of r²SCAN+rVV10's value), and agree on the sign.", "well_over_the_free_gas": "The 4 functionals span 0.057 eV (38% of r²SCAN+rVV10's value), and agree on the sign."}, "the_gas's_vibrations_per_cm": {"about": "Harmonic, with the sheet held still, and negative where imaginary. Those under about 100 are within the noise.", "at_the_top": [236, 315], "along_the_path": -55}, "what_zero_point_energy_would_add_to_the_top_eV": 0.034, "rates": {"about": "Passages a second through one opening, from the gas at 1 bar, by harmonic transition-state theory with no tunnelling: the prefactor times exp(−top/kT). The prefactor has the ideal gas's free energy, and its vibrations and zero-point energy, free and at the top, with the sheet held still and soft or imaginary modes taken as at least 50 cm⁻¹. It counts one saddle, however many alike there are, and assumes that the opening is empty, so it's rough, by a factor of ten or more. A method whose rate would exceed that at which the gas arrives at the channel is left out.", "at_25_C": {"the_gas's_entropy_J_per_mol_K": 155, "log10_of_arrivals_per_s": 8.4, "log10_of_the_prefactor_per_s": 5.5, "log10_of_the_rate_per_s": {"r²SCAN+rVV10": -100.0, "HSE06+D3(BJ)": -87.3, "rev-vdW-DF2": -98.6, "RPBE+D3(0)": -108.9}, "spread_in_decades": 21.6}, "at_400_C": {"the_gas's_entropy_J_per_mol_K": 172, "log10_of_arrivals_per_s": 8.2, "log10_of_the_prefactor_per_s": 5.7, "log10_of_the_rate_per_s": {"r²SCAN+rVV10": -41.0, "HSE06+D3(BJ)": -35.4, "rev-vdW-DF2": -40.4, "RPBE+D3(0)": -45.0}, "spread_in_decades": 9.6}}, "well_before_the_top": {"height_A": 4.05, "from_the_axis_A": 0.03, "closest_contacts_A": ["Ar to Mo 4.36", "Ar to Mo 4.37", "Ar to Mo 4.38", "Ar to S 3.92", "Ar to S 3.92", "Ar to S 3.93"], "bader_charge_e": -0.01, "largest_move_of_a_sheet_atom_A": 0.0, "cell_moment_muB": 0, "gap_between_the_cells_levels_at_Γ_eV": {"r²SCAN+rVV10": 1.19, "HSE06+D3(BJ)": 1.69}}, "top_of_the_path": {"height_A": 0.02, "from_the_axis_A": 0.77, "closest_contacts_A": ["Ar to Mo 2.47", "Ar to Mo 2.47", "Ar to Mo 2.49"], "bader_charge_e": -0.11, "widening_A": {"Mo": 0.77}, "largest_move_of_a_sheet_atom_A": 1.62, "sheet_bonds_opened": ["Mo–Mo from 2.84 to 4.75 Å", "Mo–Mo from 2.84 to 4.75 Å"], "sheet_bonds_made": ["Mo–S from 4.15 to 2.54 Å", "Mo–S from 4.15 to 2.54 Å"], "cell_moment_muB": 0, "largest_opposed_moments_in_the_atoms'_spheres_muB": {"r²SCAN+rVV10": [0.46, -0.46], "HSE06+D3(BJ)": [0.86, -0.86]}, "gap_between_the_cells_levels_at_Γ_eV": {"r²SCAN+rVV10": 0.6, "HSE06+D3(BJ)": 1.15}, "energy_of_deforming_the_sheet_alone_eV": 4.6}, "path": {"about": "In r²SCAN+rVV10 on the quicker settings and the coarser mesh, with the smearing's entropy. Here energies count from the first image, in which the gas is already near the sheet, at about -0.12 eV from the free gas. The images include the saddles that were climbed. The others are only roughly relaxed, on springs, and can lie a few per cent over those. Of two humps that mirror each other only one was climbed. ", "images_height_A": [4.56, 4.16, 3.76, 3.37, 2.98, 2.6, 2.27, 1.94, 1.58, 1.29, 1.04, 0.91, 0.56, 0.02, -0.26, -0.67, -1.0, -1.09, -1.37, -1.58, -1.92, -2.26, -2.6, -2.98, -3.37, -3.76, -4.16, -4.56], "images_eV": [0.0, -0.02, -0.01, 0.11, 0.44, 1.09, 1.94, 2.69, 3.66, 4.73, 5.88, 6.05, 6.1, 6.2, 6.18, 6.09, 6.1, 5.75, 4.6, 3.62, 2.72, 1.95, 1.1, 0.44, 0.11, -0.01, -0.02, 0.0], "images_cell_moment_muB": [0.0, 0.0, 0.0, 0.0, 0.0, 0.0, 2.0, 0.0, 0.0, 0.0, 0.0, 0.0, 0.0, 0.0, 0.0, 0.0, 0.0, 0.0, 0.0, 0.0, 0.0, 2.0, 0.0, 0.0, 0.0, 0.0, 0.0, 0.0], "saddles": [{"height_A": 0.02, "eV": 6.2}]}, "structures": {"about": "Cartesian positions in Å, from r²SCAN+rVV10, of the guest and then of 24 of the sheet's atoms about its way.", "cell": [[14.29, 8.25, 0.0], [-14.29, 8.25, 0.0], [0.0, 0.0, 17.0]], "empty": ["Mo 3.12 -1.80 0.00", "Mo 1.42 0.82 0.00", "S 3.05 0.02 1.56", "S 3.05 0.02 -1.56", "Mo 4.72 0.92 0.00", "Mo -1.42 0.82 0.00", "Mo -3.15 3.62 0.00", "S -1.54 2.63 1.56", "S -1.54 2.63 -1.56", "Mo 0.00 3.60 0.00", "S 1.54 2.63 1.56", "S 1.54 2.63 -1.56", "Mo 3.15 3.62 0.00", "Mo -1.56 -4.54 0.00", "Mo -3.12 -1.80 0.00", "S -1.51 -2.65 1.56", "S -1.51 -2.65 -1.56", "Mo 1.56 -4.54 0.00", "Mo 0.00 -1.64 0.00", "S 1.51 -2.65 1.56", "S 1.51 -2.65 -1.56", "Mo -4.72 0.92 0.00", "S -3.05 0.02 1.56", "S -3.05 0.02 -1.56"], "well_before_the_top": ["Ar -0.01 0.03 4.05", "Mo 3.12 -1.80 0.00", "Mo 1.42 0.82 0.00", "S 3.05 0.02 1.55", "S 3.05 0.02 -1.56", "Mo 4.72 0.92 0.00", "Mo -1.42 0.82 0.00", "Mo -3.15 3.62 0.00", "S -1.54 2.63 1.55", "S -1.54 2.63 -1.56", "Mo 0.00 3.60 0.00", "S 1.54 2.63 1.55", "S 1.54 2.63 -1.56", "Mo 3.15 3.62 0.00", "Mo -1.56 -4.54 0.00", "Mo -3.12 -1.80 0.00", "S -1.51 -2.65 1.55", "S -1.51 -2.65 -1.56", "Mo 1.56 -4.54 0.00", "Mo 0.00 -1.64 0.00", "S 1.51 -2.65 1.55", "S 1.51 -2.65 -1.56", "Mo -4.72 0.92 0.00", "S -3.05 0.02 1.55", "S -3.05 0.02 -1.56"], "top_of_the_path": ["Ar 0.66 0.38 0.02", "Mo 3.25 -1.89 0.00", "Mo 2.82 1.63 0.00", "S 3.39 -0.11 1.59", "S 3.39 -0.11 -1.58", "Mo 5.09 0.66 0.00", "Mo -1.80 0.54 0.00", "Mo -3.12 3.56 0.00", "S -1.51 2.53 1.51", "S -1.51 2.53 -1.50", "Mo -0.01 3.76 0.00", "S 1.61 2.99 1.59", "S 1.60 2.99 -1.58", "Mo 3.12 4.08 0.00", "Mo -1.68 -4.57 0.00", "Mo -3.33 -1.92 0.00", "S -1.76 -2.77 1.63", "S -1.76 -2.77 -1.63", "Mo 1.52 -4.49 0.00", "Mo -0.43 -1.83 0.00", "S 1.44 -2.57 1.50", "S 1.44 -2.57 -1.51", "Mo -4.80 0.83 0.00", "S -3.28 -0.14 1.63", "S -3.28 -0.14 -1.63"]}, "run_times": ["r²SCAN+rVV10 relaxations of the perfect sheet's unit in VASP, at eight lattice constants (3 atoms): 1,317 s on 8 vCPUs (AMD EPYC).", "r²SCAN+rVV10 relaxation in VASP, with any trials of other spin states, 5 runs (79 to 80 atoms): 583 to 1,239 s each on 32 vCPUs (AMD EPYC, Intel Xeon).", "a search for resting places and paths, by the learned potential PET-MAD-S 1.6 (80 atoms): 555 s on 8 vCPUs (AMD EPYC).", "r²SCAN+rVV10 relaxation of one image across its path, in VASP, 47 runs (80 atoms): 341 to 9,448 s each on 16 vCPUs (AMD EPYC, Intel Xeon).", "r²SCAN+rVV10 search for a saddle in VASP, with the guest's vibrations and any trials of other spin states there, 2 runs (80 atoms): 4,455 to 9,158 s each on 32 vCPUs (AMD EPYC, Intel Xeon).", "r²SCAN+rVV10 search for a saddle in VASP, which didn't settle (80 atoms): 7,619 s on 32 vCPUs (Intel Xeon).", "single points in VASP, with any trials of other spin states, by r²SCAN+rVV10, rev-vdW-DF2, RPBE+D3(0), 3 runs (79 to 80 atoms): 5,426 to 38,689 s each on 16 vCPUs (AMD EPYC, Intel Xeon).", "single points in VASP, with any trials of other spin states, by r²SCAN+rVV10, HSE06+D3(BJ), 3 runs (79 to 80 atoms): 2,633 to 23,678 s each on 32 vCPUs (Intel Xeon).", "single points in VASP, with any trials of other spin states, by r²SCAN+rVV10 (79 atoms): 7,048 s on 16 vCPUs (Intel Xeon).", "single points in VASP, with any trials of other spin states, by r²SCAN+rVV10, rev-vdW-DF2, RPBE+D3(0) (1 atoms): 309 s on 8 vCPUs (AMD EPYC).", "single points in VASP, with any trials of other spin states, by r²SCAN+rVV10, HSE06+D3(BJ) (1 atoms): 159 s on 8 vCPUs (AMD EPYC).", "single points in VASP, with any trials of other spin states, by r²SCAN+rVV10 (1 atoms): 88 s on 8 vCPUs (AMD EPYC)."]}